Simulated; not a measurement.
{"title": "Co-reactant's ligand exchange, on α-cristobalite SiO₂(101) with 4.9 single silanols per nm²: first Ni(acac)₂ binds at O–H and loses acac as Hacac; and in this step NH₃ replaces the grafted group's acac with NH₂, releasing Hacac", "sort": "co-reactant's ligand exchange", "process": "Steps of this sort occur in a co-reactant's half-cycle of atomic layer deposition. These molecules and this surface are one of many combinations that were calculated for comparison, and need not be a working process.", "equation": "O–Ni(acac)* + NH₃ → O–Ni(NH₂)* + Hacac", "notation": "A star marks what is bound to the surface. The atoms before a grafted atom count the surface's hydrogens that its ligands have taken, and it may be bonded to more. acac is acetylacetonato.", "surface": "α-cristobalite SiO₂(101) with 4.9 single silanols per nm², carrying the product of O–H* + Ni(acac)₂ → O–Ni(acac)* + Hacac. Its Ni atom is bonded to one O and one OH of the face's own", "molecules": ["Ni(acac)₂, bis(acetylacetonato)nickel", "NH₃, ammonia", "Hacac, acetylacetone (enol)"], "series": [{"series": "on α-cristobalite SiO₂(101) with 4.9 single silanols per nm²: first M(acac)₂ binds at O–H and loses acac as Hacac; and in this step NH₃ replaces the grafted group's acac with NH₂, releasing Hacac", "what_changes": "the central atom M", "here": "Ni"}, {"series": "on α-cristobalite SiO₂(101) with 4.9 single silanols per nm²: first NiL₂ binds at O–H and loses L as HL; and in this step NH₃ replaces the grafted group's L with NH₂, releasing HL", "what_changes": "the ligand L", "here": "acac"}, {"series": "on α-cristobalite SiO₂(101) with 4.9 single silanols per nm²: first Ni(acac)₂ binds at O–H and loses acac as Hacac; and in this step HY replaces the grafted group's acac with Y, releasing Hacac", "what_changes": "the molecule HY", "here": "NH₃"}], "method": {"slab": "The slab was cut from the bulk crystal, with two sheets of tetrahedra. Its lowest layers are held at the bulk's places, and their cut bonds are capped with H. Its top was annealed with the learned potential PET-MAD-S 1.6, and r²SCAN+rVV10 then chose among several forms. The cell has r²SCAN+rVV10's own lattice constants. For this record DFT relaxed all but the 40 held atoms of the slab's 126 (NiSi₃₂C₅H₂₂O₆₆), in a periodic cell of 12.86 by 12.86 Å at 99° (1.63 nm²) that is 27.5 Å high.", "dft": "Plane-wave PAW DFT in our DFT code, with a cutoff of 540 eV (around which the plane waves fade out), the Γ point alone, Gaussian smearing of 0.01 eV and a dipole correction. Each gas is one molecule in a box, at the same cutoff. Structures were converged on r²SCAN+rVV10's own forces, to 0.03 eV/Å unless a doubt says otherwise, by our optimiser, in which a learned potential only chooses the next point. Each energy is then a single point with a search for lower electronic states, magnetic ones included. The values in HSE06-D3(BJ), rev-vdW-DF2, RPBE and ωB97M-V are such single points on r²SCAN+rVV10's structures, and not those methods' own minima or saddles. RPBE has no dispersion term, so can put a state that dispersion binds, as it does a large adsorbed molecule, far too high.", "search": "Paths were searched with the potential PET-MAD (PET-MAD-S 1.6, learned from r²SCAN without spin), with D3(BJ) added. From 6 choices of reacting atoms it relaxed 202 poses with the bonds half made, tried to climb from 37 of them to saddles, and drove the bonds from 20 other starts, and found 20 paths, repeats included. The choices were of these sorts: at the grafted Ni, with the molecule's hydrogen going straight to the acac; at the grafted Ni, with the molecule's proton passed on by an OH bonded to one Si; at the grafted Ni, with the molecule's proton passed on by an OH bonded to one Ni and one Si. A second learned potential made 156 further searches for saddles and relaxed 200 poses of the adsorbed gas. The path that is given began as the second potential's proposal. 3 of the lowest paths were then tried in DFT. The record gives one that runs downhill from the gas if there is one, and otherwise the lowest, preferring those without side reactions. A lower path, or another reaction altogether, may exist. Any barrier between the gas and the path's start wasn't searched for in DFT.", "zero_point_terms": "They are harmonic, from the vibrations of 15 atoms at and around the reacting bonds, with all the others held. Each is for r²SCAN+rVV10's own states, and needn't suit a method whose value is between others. None is given for a value whose free molecule isn't wholly among those atoms.", "warnings": "The optimiser's points go through the program's interface for dynamics, which can warn of a trajectory's energy whenever the search jumps to an unrelated structure. A real change of electronic state at a given structure shows against its single point, and is then listed as a doubt."}, "known_errors": ["This sort of step missed our check against measurements. Against 4 measured apparent activation energies, of silanes with silica's OH and of water with Al–CH₃, with zero-point terms added, r²SCAN+rVV10 was off by 0.27 eV on average (31% of their mean size), and too low in 2. On the same structures the error was 0.26 eV (30%) in HSE06-D3(BJ), 0.28 eV (33%) in rev-vdW-DF2, 0.48 eV (56%) in RPBE. Of 5 differences over 0.3 eV between those cases, r²SCAN+rVV10 had the right sign in 3, and was off by 0.45 eV (55%) on average. One reference was measured in supercritical CO₂, and one is our slope through two measured rates. No barrier of a metal precursor, or on a nitride, was checked. As a rough test of energies, one molecule's ligand exchanges in r²SCAN+rVV10 released this share of a whole cycle's measured heat, which includes the film's condensation: 72% for Al₂O₃.", "In 97 random steps of this kind, searched with one potential, a second search with twice the tries found a path more than 0.1 eV lower, or one with no barrier, in 16, where barriers averaged 0.9 eV. Three slower ones hadn't ended, and neither search can find a mechanism that wasn't among its routes.", "On our structures, mostly of non-metals, VASP's single points repeated 133 of r²SCAN+rVV10's barriers to 0.008 eV on average (1% of their mean size), and 159 reaction energies to 0.012 eV (1%). A finer k-mesh moved such values by under 0.01 eV on average (under 1%), and by 0.17 eV at most.", "Energies are electronic ones, extrapolated to no smearing, with no zero-point, thermal or entropy terms and no spin–orbit coupling. They hold for this slab and coverage, and the slab's size wasn't varied for this case."], "doubts": ["Some of these results are doubtful; see the notes after them."], "reacting_bonds": {"site_and_mechanism": "at the grafted Ni, with the molecule's proton passed on by an OH bonded to one Si", "bonds_to_form": ["Ni112–N127", "H128–O105", "H109–O119"], "bonds_to_break": ["N127–H128", "O105–H109"], "bonds_free_to_break_or_stay": ["Ni112–O115", "Ni112–O119"]}, "outcome": "No saddle was found, and the barrier is unknown. The atoms were dragged into the product's bonding, and fell out of it when they were let go. The path ends +0.05 eV from the products apart, with a force of 1.2 eV/Å, so it may rise well above them.", "values": [{"quantity": "barrier", "definition": "No saddle was found, in r²SCAN+rVV10. The other methods didn't test that.", "eV": null}, {"quantity": "adsorption energy", "definition": "The energy of the adsorbed complex less that of the reactants apart. It's negative where the gas binds, before it reacts. Only places near the reacting sites were searched.", "eV": {"r²SCAN+rVV10": -1.09, "HSE06-D3(BJ)": -0.83, "rev-vdW-DF2": -1.61, "RPBE": -0.83, "ωB97M-V": -0.88}, "agreement": "The slab's 4 methods with dispersion agree on the sign, and span 0.78 eV, or 72% of r²SCAN+rVV10's value. RPBE, without dispersion, has the same sign as r²SCAN+rVV10.", "zero_point_term_to_add_eV": {"r²SCAN+rVV10": 0.16}}, {"quantity": "reaction energy", "definition": "The energy of the products apart less that of the reactants apart. It's negative where the step releases energy. The surface after was relaxed from this path's end, and may not be in its lowest form.", "eV": null, "withheld_because": ["The surface after the step isn't the equation's product, since N127–H128 formed, and H128–O105 parted again as it relaxed."]}, {"quantity": "reaction energy to the lowest product found", "definition": "The same equation's energy, to the lowest product of a separate search over sites and conformers, which a learned potential proposed and DFT relaxed. No path to that product was calculated. This case's series take this value. Its route or site, before it relaxed: at the grafted Ni, with the molecule's hydrogen going straight to the acac. In it Ni112 is bonded to O98, N127 and O104; N127 is bonded to H129, H130 and Ni112.", "eV": {"r²SCAN+rVV10": 1.45, "HSE06-D3(BJ)": 1.45, "rev-vdW-DF2": 1.06, "RPBE": 0.71, "ωB97M-V": 1.55}, "agreement": "The slab's 4 methods with dispersion agree on the sign, and span 0.49 eV, or 34% of r²SCAN+rVV10's value. RPBE, without dispersion, has the same sign as r²SCAN+rVV10."}], "notes": ["HSE06-D3(BJ)'s values are less sure, since the program warned of the adsorbed complex (dispersion reference change)."], "states": {"about": "All of these are r²SCAN+rVV10's, unless a key names another method. An atom's number is its place in the cell, and a bonded neighbour is any atom within about 1.3 times the sum of the covalent radii, which at a saddle can be a mere contact. Energies count from the surface before the step, with any arriving gas far away. Stiff vibrations are the harmonic ones above 1300 cm⁻¹, of the atoms around the reacting bonds alone. Atoms' moments are Hirshfeld's. A slab's gap and edges are those of the whole thin slab at its k-points, surface states and underside included, so they aren't the material's own. Where a molecule has no bound empty level, its LUMO is a state of its box. The dipole is the whole cell's, and is positive where its positive end is on top.", "in_order": [{"state": "the surface before the step", "is": "a minimum", "lengths_Å": {"H109–O119": 1.7, "O105–H109": 0.98, "Ni112–O115": 1.91, "Ni112–O119": 1.93}, "stiff_vibrations_per_cm": [1403, 1544, 3336, 3692], "bonded_neighbours_Å": {"O105": "H109 0.98, Si82 1.61", "H109": "O105 0.98", "Ni112": "O98 1.83, O115 1.91, O119 1.93, O104 2.09", "O115": "C114 1.27, Ni112 1.91", "O119": "C117 1.29, Ni112 1.93"}, "bader_charges_e": {"O105": -1.5, "H109": 0.65, "Ni112": 1.33, "O115": -1.21, "O119": -1.22}, "moments_muB": {"cell": 2.0, "Ni112": 1.7}, "gap_eV": {"r²SCAN+rVV10": 2.45, "HSE06-D3(BJ)": 4.42}, "band_edges_from_the_vacuum_eV": {"r²SCAN+rVV10": {"highest_filled": -5.74, "lowest_empty": -3.29}, "HSE06-D3(BJ)": {"highest_filled": -6.51, "lowest_empty": -2.09}}, "dipole_e_Å": 0.48}, {"state": "the arriving gas", "is": "a molecule of NH₃", "lengths_Å": {"N127–H128": 1.01}, "stiff_vibrations_per_cm": [1670, 1671, 3475, 3592, 3594], "bonded_neighbours_Å": {"N127": "H130 1.01, H128 1.01, H129 1.01", "H128": "N127 1.01"}, "bader_charges_e": {"N127": -1.05, "H128": 0.35}, "homo_lumo_gap_eV": {"r²SCAN+rVV10": 6.23, "HSE06-D3(BJ)": 6.76}}, {"state": "the adsorbed complex", "is": "a minimum off the path, the lowest that was found with the gas whole, which may lie at another site", "energy_eV": -1.09, "lengths_Å": {"N127–H128": 1.02, "N127–Ni112": 1.91, "H128–Ni112": 2.44}, "bonded_neighbours_Å": {"Ni112": "O98 1.83, O115 1.84, O119 1.86, N127 1.91", "N127": "H130 1.01, H129 1.01, H128 1.02, Ni112 1.91", "H128": "N127 1.02"}, "bader_charges_e": {"Ni112": 1.12, "N127": -1.05, "H128": 0.45, "sum over the atoms from the gas": 0.22}, "gap_eV": {"r²SCAN+rVV10": 2.2, "HSE06-D3(BJ)": 4.23}, "dipole_e_Å": 0.76, "other_bonds_since_the_reactants": "O104–Ni112 parted"}, {"state": "the path's start", "is": "a minimum", "energy_eV": -0.99, "lengths_Å": {"Ni112–N127": 2.06, "H128–O105": 3.09, "H109–O119": 1.68, "N127–H128": 1.01, "O105–H109": 0.99, "Ni112–O115": 1.94, "Ni112–O119": 1.95}}, {"state": "the path's end", "is": "no minimum, but the point to which the atoms were dragged", "energy_eV": 0.65, "lengths_Å": {"Ni112–N127": 1.95, "H128–O105": 1.16, "H109–O119": 0.98, "N127–H128": 1.38, "O105–H109": 1.93, "Ni112–O115": 1.97, "Ni112–O119": 2.09}}, {"state": "the surface after the step", "is": "a minimum", "lengths_Å": {"Ni112–N127": 2.02, "H128–O105": 2.85, "N127–H128": 1.01}, "stiff_vibrations_per_cm": [1651, 1659, 3438, 3533, 3569, 3768], "bonded_neighbours_Å": {"O105": "Si82 1.58, Ni112 1.93", "Ni112": "O98 1.84, O105 1.93, O78 2.19, N127 2.02", "N127": "H128 1.01, H129 1.02, H130 1.02, Ni112 2.02", "H128": "N127 1.01"}, "bader_charges_e": {"O105": -1.53, "Ni112": 1.27, "N127": -1.09, "H128": 0.41}, "moments_muB": {"cell": 2.0, "Ni112": 1.7}, "gap_eV": {"r²SCAN+rVV10": 2.08, "HSE06-D3(BJ)": 4.61}, "band_edges_from_the_vacuum_eV": {"r²SCAN+rVV10": {"highest_filled": -5.85, "lowest_empty": -3.76}, "HSE06-D3(BJ)": {"highest_filled": -7.18, "lowest_empty": -2.57}}, "dipole_e_Å": 0.35, "other_bonds_since_the_reactants": "O78–Ni112 and O105–Ni112 formed, and O104–Ni112 parted"}, {"state": "the leaving gas", "is": "a molecule of C₅H₈O₂", "lengths_Å": {"H109–O119": 1.04}, "stiff_vibrations_per_cm": [1331, 1548, 1637, 2506], "bonded_neighbours_Å": {"H109": "O119 1.04", "O115": "C114 1.25", "O119": "H109 1.04, C117 1.31"}, "bader_charges_e": {"H109": 0.65, "O115": -1.2, "O119": -1.2}, "homo_lumo_gap_eV": {"r²SCAN+rVV10": 4.03, "HSE06-D3(BJ)": 4.89}}]}, "structures": {"about": "Positions in Å of the reacting groups and the atoms that hold them, with the vacuum along +z. The slab is periodic in its plane, so two bonded atoms may be printed a cell apart. The minima and saddles are r²SCAN+rVV10's.", "the path's start": "O78 5.76 0.51 12.36; Si82 3.33 2.83 12.78; O98 3.52 -1.47 13.91; O105 3.06 2.17 14.23; H109 3.85 1.76 14.66; Ni112 4.72 -0.95 15.27; C113 7.80 -1.28 18.11; C114 6.82 -0.65 17.16; O115 5.90 -1.41 16.74; C116 7.01 0.70 16.80; C117 6.19 1.43 15.94; C118 6.51 2.85 15.61; O119 5.14 0.95 15.36; H120 8.46 -0.55 18.58; H121 7.27 -1.85 18.87; H122 8.42 -1.99 17.55; H123 7.86 1.21 17.22; H124 6.76 2.92 14.55; H125 5.62 3.48 15.75; H126 7.33 3.24 16.20; N127 3.04 -0.77 16.47; H128 2.79 0.20 16.59; H129 2.32 -1.22 15.91; H130 3.09 -1.21 17.38", "the surface after the step": "O78 5.59 0.37 12.47; Si82 3.30 2.72 12.75; O98 3.46 -1.26 13.82; O105 3.13 1.86 14.07; Ni112 4.30 0.33 14.24; N127 5.61 1.47 15.25; H128 5.17 1.92 16.05; H129 6.45 0.98 15.56; H130 5.90 2.22 14.62"}, "notes_on_the_results": {"doubts": ["The total spin changes between the reactants apart and the adsorbed complex. The crossing between the spin states wasn't calculated, and may lie higher or slow the step."]}, "run_times": ["search for the lowest product with the learned potential PET-MAD and D3(BJ), 2 runs (130 to 141 atoms): 450 to 1,050 s each on 16 vCPUs (AMD EPYC).", "first guesses at the step's saddles with the learned potential PET-MAD and D3(BJ), 2 runs (130 to 141 atoms): 455 to 883 s each on 16 vCPUs (Intel Xeon).", "relaxations with a learned potential, and not DFT, 3 runs (115 to 130 atoms): 24 to 35 s each on one shared H100.", "checks of the proposed structures with the learned potential PET-MAD and D3(BJ), 3 runs (130 to 141 atoms): 124 to 930 s each on 8 vCPUs (AMD EPYC).", "r²SCAN+rVV10 relaxation in our DFT code, with the learned potential PET-MAD choosing the steps, 25 runs (112 to 130 atoms): 32 to 1,603 s each on 16 vCPUs (AMD EPYC, Intel Xeon).", "r²SCAN+rVV10 single point in our DFT code, with a search for lower electronic states, 24 runs (112 to 130 atoms): 43 to 1,047 s each on 16 vCPUs (AMD EPYC, AMD EPYC 9755, Intel Xeon, Intel Xeon 6975P-C).", "r²SCAN+rVV10 relaxation of a molecule in our DFT code, with the learned potential PET-MAD choosing the steps (29 atoms): 91 s on 16 vCPUs (Intel Xeon).", "r²SCAN+rVV10 single point of a molecule in our DFT code, with a search for lower electronic states (29 atoms): 116 s on 16 vCPUs (AMD EPYC).", "search for the step's paths with the learned potential PET-MAD and D3(BJ) (130 atoms): 4,886 s on 16 vCPUs (Intel Xeon).", "searches for saddles and their ends with a learned potential, and not DFT, 3 runs (130 atoms): 44 to 469 s each on one shared H100.", "turning groups about their bonds, with no energies: 2 s on 4 vCPUs (Intel Xeon).", "r²SCAN+rVV10 relaxation of a molecule in our DFT code, with the learned potential PET-MAD choosing the steps, 3 runs (4 to 15 atoms): 14 to 158 s each on 8 vCPUs (AMD EPYC, Intel Xeon).", "r²SCAN+rVV10 single point of a molecule in our DFT code, with a search for lower electronic states, 3 runs (4 to 15 atoms): 18 to 82 s each on 8 vCPUs (AMD EPYC, AMD EPYC 9755, Intel Xeon).", "r²SCAN+rVV10 search for saddles and their ends in our DFT code, with the learned potential PET-MAD choosing the steps (130 atoms): 25,867 s on 16 vCPUs (Intel Xeon).", "rev-vdW-DF2 single point in our DFT code, with a search for lower electronic states, 2 runs (115 to 126 atoms): 210 to 243 s each on 16 vCPUs (Intel Xeon).", "RPBE single point in our DFT code, with a search for lower electronic states, 2 runs (115 to 126 atoms): 95 to 313 s each on 16 vCPUs (Intel Xeon).", "HSE06-D3(BJ) single point in our DFT code, with a search for lower electronic states (115 atoms): 1,051 s on 16 vCPUs (Intel Xeon).", "a run of our DFT code that needed more memory, 2 runs (115 to 130 atoms): 2,069 to 3,473 s each on 16 vCPUs (AMD EPYC, Intel Xeon).", "ωB97M-V single point in our DFT code, with a search for lower electronic states, 2 runs (115 to 126 atoms): 55 to 56 s each on one H100.", "rev-vdW-DF2 single point of a molecule in our DFT code, with a search for lower electronic states, 2 runs (4 to 15 atoms): 10 to 25 s each on 8 vCPUs (AMD EPYC).", "RPBE single point of a molecule in our DFT code, with a search for lower electronic states, 2 runs (4 to 15 atoms): 6 to 15 s each on 8 vCPUs (AMD EPYC, Intel Xeon).", "HSE06-D3(BJ) single point of a molecule in our DFT code, with a search for lower electronic states, 2 runs (4 to 15 atoms): 11 to 34 s each on 8 vCPUs (AMD EPYC).", "ωB97M-V single point of a molecule in our DFT code, with a search for lower electronic states, 2 runs (4 to 15 atoms): 31 to 299 s each on 8 vCPUs (AMD EPYC, Intel Xeon).", "HSE06-D3(BJ) single point in our DFT code, with a search for lower electronic states (126 atoms): 28 s on one H100.", "rev-vdW-DF2 single points on 2 structures in our DFT code, with a search for lower electronic states (130 atoms): 337 s on 16 vCPUs (Intel Xeon).", "RPBE single points on 2 structures in our DFT code, with a search for lower electronic states (130 atoms): 195 s on 16 vCPUs (AMD EPYC 9755).", "HSE06-D3(BJ) single points on 2 structures in our DFT code, with a search for lower electronic states (130 atoms): 2,359 s on 16 vCPUs (Intel Xeon).", "ωB97M-V single points on 2 structures in our DFT code, with a search for lower electronic states (130 atoms): 115 s on one H100.", "r²SCAN+rVV10 force constants by finite differences in our DFT code, 3 runs (115 to 130 atoms): 1,869 to 4,575 s each on 16 vCPUs (Intel Xeon, Intel Xeon 6975P-C).", "r²SCAN+rVV10 force constants by finite differences in our DFT code, 2 runs (4 to 15 atoms): 44 to 159 s each on 8 vCPUs (AMD EPYC, Intel Xeon)."]}